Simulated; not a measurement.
{"formula": "BaMnO3", "space_group": "R-3m", "property": "lattice thermal conductivity", "of": {"temperature_K": 600}, "method": {"name": "the phonons' Boltzmann equation with three-phonon, four-phonon and isotope scattering but none by spins, and wave-like tunnelling between branches, on forces from r²SCAN+U", "program": "The DFT code, phono3py 4.13 and FourPhonon 1.3, with our own scripts for the force constants", "known_error": "In our test of r²SCAN near 300 K on 44 crystals that are bonded in three dimensions, it lay typically 13% above single crystals' measured values and 50% above polycrystals', and one in ten was off by a factor of 2. None of those was a metal or a magnet, or held hydrogen."}, "notes": ["The crystal is taken as perfectly ordered, and any mixing of its elements on one kind of site, as in a solid solution, would usually lower the conductivity, and greatly if their masses differ widely.", "The conductivity is a mean over directions, for the perfect lattice as it is at 0 K, whether or not that survives to this temperature.", "The force constants were fitted to the forces in 44 randomly displaced supercells, with Born charges found by perturbation theory with PBEsol+U, on the crystal as relaxed in that, with a U of 3.9 eV on Mn.", "The forces are those of the antiferromagnetic state that was calculated, at 0 K. Heat that the spins carry is left out, and so is their scattering of phonons. That scattering would lower the lattice's part, above all where the spins are disordered. In our test at 300 K, MnF₂, MnO and MnTe, and NiO and Fe₂O₃ with a U, came out at 0.7 to 1.4 times their measured conductivities, but Cr₂O₃ at 3.4 times.", "The strongest bonds set the cubic forces' share, which says little of a loosely held atom.", "The carriers' medians are weighted by the heat that each mode carries, and that of the free path needn't be the product of the other two. These medians follow whichever modes still carry the heat, so more scattering can raise them.", "Branches are counted from the lowest at each wavevector.", "The phonons' mesh has 441 wavevectors, and a listed mode's share of the heat is that of all its equivalent wavevectors together. The modes nearest Γ also stand for the longer waves that the mesh misses, so their shares, and those of the lowest frequencies, depend on the mesh.", "Tunnelling between branches is in the conductivity, and is left out of the shares of the heat and of the medians.", "The grains' walls are taken to scatter every phonon. The values by axis within one grain have the bulk crystal's tunnelling.", "An element's sites are numbered in the order in which the structure lists them.", "The heat capacity and the diffusivity too are the vibrations' alone.", "Wavevectors q are in the reciprocal axes of the conventional cell.", "The remaining notes are on the crystal's structure and ground state.", "In our tests on oxides, the gap in r²SCAN with a U missed measured ones by 0.5 eV on average, and was about as often too wide as too narrow.", "r²SCAN+U can choose the wrong magnetic order, or give one to a crystal that really has none."], "structure": {"cell": {"a": 5.673, "c": 20.963}, "sites": [["Ba", "3a", 0, 0, 0], ["Ba", "6c", 0, 0, 0.2193], ["Mn", "3b", 0, 0, 0.5], ["Mn", "6c", 0, 0, 0.3813], ["O", "9e", 0.5, 0, 0], ["O", "18h", 0.1469, 0.8531, 0.5585]], "relaxed_in": "r²SCAN+U (U = 1.7 eV on Mn)", "starting_structure": "a calculated one from the Materials Project"}, "values": {"conductivity_W_per_m_K": 3.2, "conductivity_by_axis_W_per_m_K": {"a": 3.0, "b": 3.0, "c": 3.7}, "isotopically_pure_conductivity_W_per_m_K": 3.2, "conductivity_in_100_nm_grains_W_per_m_K": 2.7, "conductivity_by_axis_within_one_100_nm_grain_W_per_m_K": {"a": 2.4, "b": 2.4, "c": 3.2}, "frequency_below_which_heat_is_carried_in_100_nm_grains_cm-1": {"50%": 84, "90%": 393}, "percent_of_heat_by_the_lowest_three_branches_in_100_nm_grains": 50, "lattice_thermal_diffusivity_mm2_per_s": 1.1, "isochoric_heat_capacity_MJ_per_m3_K": 2.98, "heat_carriers": {"median_free_path_nm": 14, "median_speed_km_per_s": 2.8, "median_lifetime_ps": 5.2, "percent_of_heat_capacity_that_carries_half_the_heat": 0.9}, "frequency_below_which_heat_is_carried_cm-1": {"50%": 61, "90%": 353}, "percent_of_heat_by_frequency_cm-1": {"0 to 50": 24, "50 to 100": 40, "100 to 150": 9, "150 to 200": 6, "200 to 250": 3, "250 to 300": 4, "300 to 350": 3, "350 to 400": 3, "400 to 450": 3, "over 450": 4}, "percent_of_heat_by_branch": {"1": 16, "2": 21, "3": 22, "4": 1, "5": 4, "6": 2, "7 to 45": 33}, "modes_that_carry_the_most_heat": [{"branch": 3, "at": "q = (1/7, 0, 0)", "equivalent_wavevectors": 6, "frequency_cm-1": 56, "speed_km_per_s": 5.5, "lifetime_ps": 10, "percent_of_heat": 6.9}, {"branch": 3, "at": "q = (1/7, 0, 1/3)", "equivalent_wavevectors": 6, "frequency_cm-1": 61, "speed_km_per_s": 5.2, "lifetime_ps": 8.8, "percent_of_heat": 4.4}, {"branch": 3, "at": "q = (0, 1/7, 1/3)", "equivalent_wavevectors": 6, "frequency_cm-1": 60, "speed_km_per_s": 5.0, "lifetime_ps": 8.6, "percent_of_heat": 3.9}, {"branch": 2, "at": "q = (1/7, 0, 0)", "equivalent_wavevectors": 6, "frequency_cm-1": 33, "speed_km_per_s": 3.2, "lifetime_ps": 16, "percent_of_heat": 3.8}, {"branch": 3, "at": "q = (0, 0, 1/3)", "equivalent_wavevectors": 2, "frequency_cm-1": 34, "speed_km_per_s": 6.0, "lifetime_ps": 25, "percent_of_heat": 3.2}, {"branch": 2, "at": "q = (0, 1/7, 1/3)", "equivalent_wavevectors": 6, "frequency_cm-1": 38, "speed_km_per_s": 3.5, "lifetime_ps": 14, "percent_of_heat": 3.2}, {"branch": 2, "at": "q = (1/7, 0, 1/3)", "equivalent_wavevectors": 6, "frequency_cm-1": 38, "speed_km_per_s": 3.6, "lifetime_ps": 13, "percent_of_heat": 2.9}, {"branch": 1, "at": "q = (0, 1/7, 1/3)", "equivalent_wavevectors": 6, "frequency_cm-1": 36, "speed_km_per_s": 3.1, "lifetime_ps": 14, "percent_of_heat": 2.4}], "heat_capacity_weighted_anharmonic_linewidth_percent_of_frequency": 3.2, "cubic_forces_at_classical_thermal_displacements_percent_of_harmonic": 21, "four_phonon_percent_of_heat_carrying_phonons_scattering": 12, "tunnelling_percent_of_conductivity": 15}, "ground_state": {"method": "r²SCAN+U", "program": "dft", "energy_above_hull_meV_per_atom": 0, "magnetic_order": "antiferromagnetic"}, "notes_on_the_results": {"notes": ["The conductivity would be 13% higher without four-phonon scattering, and 1% lower in the relaxation-time approximation.", "Our own correction for the longest sound waves, which phono3py's mesh samples poorly, gives 12% of the conductivity.", "Tunnelling isn't calculated again for the mean values without four-phonon scattering, with one isotope of each element and in grains, but is held at 0.49 W/(m K).", "By the fitted force constants, the lowest optical mode at Γ is 89 cm⁻¹, moving the atoms mostly along c, with 84% of its kinetic energy on Ba (79% on Ba1); and the lowest mode of the waves that double the cell, at q = (0, 0, 3/2), is 48 cm⁻¹, moving the atoms mostly perpendicular to c, with 51% of its kinetic energy on Ba (36% on Ba1 and 15% on Ba2), 28% on O (20% on O1) and 21% on Mn (21% on Mn2).", "A separate calculation of its harmonic spectrum, by frozen waves, found no imaginary mode at its own wavevectors."]}, "run_times": {"this_property": ["Drawing of randomly displaced supercells: 2 s on 4 vCPUs (AMD EPYC).", "r²SCAN+U single point, 4 runs (150 atoms, 3 k-points, spin-polarised): 4 to 5 s each on one H100 GPU, summing to 18 s.", "r²SCAN+U single point, 37 runs (spin-polarised): from 48 s (90 atoms, 3 k-points) to 7.3 min (120 atoms, 3 k-points) on 4 vCPUs, summing to 1.8 h.", "r²SCAN+U single point, 7 runs (spin-polarised): from 41 s (150 atoms, 2 k-points) to 2.9 min (150 atoms, 6 k-points) on 16 vCPUs, summing to 9.3 min.", "PBEsol+U single point, 2 runs (30 atoms, spin-polarised): 14 s (32 k-points) and 38 s (98 k-points) on 4 vCPUs.", "PBEsol+U relaxation (30 atoms, 32 k-points, spin-polarised, 7 steps): 36 s on 4 vCPUs (Intel Xeon 6975P-C).", "PBEsol+U single point with band energies, 2 runs (30 atoms, 98 k-points, spin-polarised): 37 s (bands at 40 k-points) and 38 s (bands at 14 k-points) on 4 vCPUs (Intel Xeon 6975P-C).", "PBEsol+U DFPT permittivity and Born charges with their ground state (30 atoms, 49 k-points, 160-point k-mesh for the field's response in a reduced basis, spin-polarised): 6.5 min on one H100 GPU.", "phono3py and FourPhonon, phonon Boltzmann transport with three-phonon scattering and randomly sampled four-phonon processes, after a fit of force constants to given forces (15 atoms, 441 three-phonon q-points): 3.0 min on 16 vCPUs (AMD EPYC).", "Together these used 11 vCPU-hours and 6.8 min of an H100."]}}